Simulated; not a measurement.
{"formula": "Rb3Cu3P2", "space_group": "R-3m", "property": "electric field gradients and quadrupole couplings", "method": {"name": "r²SCAN+rVV10", "program": "dft", "known_error": "In our tests on 74 crystals, 83 quadrupole couplings of various elements lay typically 10% from the measured ones, and within 25% four times in five, though small ones can be far off."}, "notes": ["The gradients are for atoms at rest. Vzz is the tensor's principal value of largest size. A coupling is the size of eQVzz/h, for the isotope's tabulated quadrupole moment Q (Stone, IAEA, INDC(NDS)-0833, 2021). A site's number counts its element's sites in the structure's order.", "The remaining notes are on the crystal's structure and ground state.", "The gap in r²SCAN+rVV10 is typically 20 to 30% too narrow, by our tests."], "structure": {"cell": {"a": 5.862, "c": 20.127}, "sites": [["Rb", "3a", 0, 0, 0], ["Rb", "6c", 0, 0, 0.4087], ["Cu", "9d", 0.5, 0, 0.5], ["P", "6c", 0, 0, 0.2388]], "relaxed_in": "r²SCAN+rVV10", "starting_structure": "a calculated one, made by putting other elements into a structure from the Materials Project or the Crystallography Open Database and relaxing it with the learned potential PET-OMat"}, "values": {"sites": {"Rb1": {"Vzz_1e21_V_per_m2": -4.16, "asymmetry": 0.0, "isotope": "87Rb", "quadrupole_coupling_size_MHz": 13.4, "highest_NQR_line_MHz": 6.72}, "Rb2": {"Vzz_1e21_V_per_m2": 2.08, "asymmetry": 0.0, "isotope": "87Rb", "quadrupole_coupling_size_MHz": 6.72, "highest_NQR_line_MHz": 3.36}, "Cu": {"Vzz_1e21_V_per_m2": -10.4, "asymmetry": 0.1, "Vzz_axis": "towards a neighbouring P", "isotope": "63Cu", "quadrupole_coupling_size_MHz": 55.3, "highest_NQR_line_MHz": 27.7}, "P": {"Vzz_1e21_V_per_m2": -0.098, "asymmetry": 0.0}}}, "ground_state": {"method": "r²SCAN+rVV10", "program": "dft", "energy_above_hull_meV_per_atom": 0, "magnetic_order": "none"}, "notes_on_the_results": {"notes": ["Among the atoms of Cu, Vzz lies along 3 different directions.", "By Löwdin's projections, Cu's d orbitals hold 9.80 electrons, and dxy + dx²−y² − (dxz + dyz)/2 − dz² is +0.14, with z along the axis of Vzz. These counts move charge from anions to cations, so they compare only between sites with like neighbours, and to about 0.03 electron. A positive imbalance makes Vzz more positive, but uneven p orbitals, which aren't counted, often outweigh it."]}, "run_times": {"this_property": ["r²SCAN+rVV10 single point with electric field gradients (8 atoms, 200 k-points): 23 s on 4 vCPUs (Intel Xeon).", "r²SCAN+rVV10 single point (8 atoms, 200 k-points): 21 s on 4 vCPUs (Intel Xeon).", "Together these used 2.9 vCPU-minutes."]}}